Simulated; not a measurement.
{"formula": "Zn7(SO4)2(OH)10", "space_group": "P-1", "property": "orbital make-up of the electronic states", "method": {"name": "r²SCAN, with Löwdin's projections of the states", "program": "our DFT code", "known_error": "In our tests on 61 crystals, our DFT code and VASP agreed within 0.05 eV on a centre and 1 point on a share nine times in ten, but another choice of orbitals often changes a share by 10 to 60% of itself, and typically moves a centre by 0.1 eV, or by 0.3 for an early metal's d and 0.7 for a metal's p."}, "notes": ["Our DFT code projects the states on free atoms' orbitals, made orthogonal by Löwdin's method, and our own script averages over energy, so counts and shares are approximate.", "A shell's centre is the mean energy of the middle 80% of its filled states, over all its element's atoms, and its marks are the means around their 10% and 90% points. Its count includes its share of the bonds, so a formally empty shell has one too.", "What a shell has below the lowest energy that is counted, as in the 2s bands of N, O and F, is left out, so its count can be short.", "In our tests against measurement (in arXiv:1505.05245 and arXiv:2007.11150), r²SCAN put the d states of Zn and Cd 1.6 to 3.2 eV too high.", "Energies are from the valence-band top, and states are counted down to −12 eV, or −17 for Zn 3d. A shell may have gaps between its marks, so its centre is a mean and needn't be a level. Weight in a distant band can pull a mark far out, and the centre too.", "The shares of the highest filled and the lowest empty state are means over any states that are degenerate with them. Those within 0.3 eV can differ, since a flatter band nearby can outweigh that state.", "The remaining notes are on the crystal's structure and ground state.", "The gap in r²SCAN is typically 20 to 30% too narrow, by our tests."], "caution": "Some of these results are doubtful; see the notes after them.", "structure": {"cell": {"a": 5.452, "b": 8.013, "c": 8.941, "alpha": 67.11, "beta": 85.32, "gamma": 84.61}, "sites": [["Zn", "1a", 0, 0, 0], ["Zn", "2i", -0.0009, 0.6584, 0.332], ["Zn", "2i", 0.4605, 0.6512, 0.6066], ["Zn", "2i", 0.4963, 0.8127, 0.1883], ["H", "2i", 0.1089, 0.3222, 0.4009], ["H", "2i", 0.2297, -0.0064, 0.7445], ["H", "2i", 0.2248, 0.6607, 0.0631], ["H", "2i", 0.2163, 0.8929, 0.4005], ["H", "2i", 0.253, 0.4458, 0.8498], ["S", "2i", 0.2848, 0.221, 0.1766], ["O", "2i", 0.0879, 0.1553, 0.3037], ["O", "2i", 0.1855, 0.402, 0.4401], ["O", "2i", 0.196, 0.0893, 0.7857], ["O", "2i", 0.1988, 0.7513, 0.1107], ["O", "2i", 0.2326, 0.4073, 0.0639], ["O", "2i", 0.2898, 0.7751, 0.4065], ["O", "2i", 0.2966, 0.435, 0.7453], ["O", "2i", 0.3189, 0.0979, 0.0827], ["O", "2i", 0.4767, 0.7961, 0.7435]], "relaxed_in": "r²SCAN", "starting_structure": "a calculated one from the Materials Project"}, "values": {"filled_shells": {"Zn 3d": {"electrons_per_atom": 10.0, "centre_eV": -4.2, "lower_mark_eV": -5.6, "upper_mark_eV": -2.2}, "H 1s": {"electrons_per_atom": 0.3, "centre_eV": -6.29, "lower_mark_eV": -7.5, "upper_mark_eV": -3.4}, "S 3p": {"electrons_per_atom": 1.2, "centre_eV": -6.61, "lower_mark_eV": -7.6, "upper_mark_eV": -3.9}, "O 2p": {"electrons_per_atom": 5.1, "centre_eV": -3.52, "lower_mark_eV": -6.9, "upper_mark_eV": -0.8}}, "shares_within_0.3_eV_of_the_valence_band_top_percent": {"O 2p": 74, "Zn 3d": 24, "the rest": 2}, "shares_within_0.3_eV_of_the_conduction_band_bottom_percent": {"H 1s": 16, "O 2p": 4, "the rest": 81}, "shares_of_the_highest_filled_state_percent": {"O 2p": 75, "Zn 3d": 24, "the rest": 1}, "shares_of_the_lowest_empty_state_percent": {"H 1s": 16, "O 2p": 1, "the rest": 82}}, "ground_state": {"method": "r²SCAN", "program": "our DFT code", "energy_above_hull_meV_per_atom": 0, "magnetic_order": "none"}, "notes_on_the_results": {"notes": ["The rest of the states lies in shells that aren't named, such as most elements' outer s, or in no orbital, as between the atoms. At the conduction-band bottom it is so large that the named shells are a poor description. Most metals' empty p shells aren't projected on, so their neighbours' counts and shares take in part of that weight."]}, "run_times": {"this_property": ["Our DFT code, r²SCAN single point with density of states (37 atoms, 60 k-points, 560-point k-mesh for the density of states): 96 s on 16 vCPUs (AMD EPYC)."]}}